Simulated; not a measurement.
{"formula": "ScHf2Sb", "space_group": "Cmcm", "property": "Mössbauer parameters", "of": {"nucleus": "121Sb"}, "method": {"name": "r²SCAN", "program": "dft", "known_error": "In our tests its isomer shifts missed 16 measured ones by 0.5 mm/s on average, and its quadrupole couplings missed 83 measured ones of various elements, three of them Sb's, by 10% in the median."}, "notes": ["The parameters are for atoms at rest. Velocities are for the γ ray of 37.13 keV. The coupling is eQVzz, for the ground level's tabulated quadrupole moment Q of −543 mb (Stone, IAEA, INDC(NDS)-0833, 2021).", "The isomer shift is against InSb, from the density at the nucleus by a straight line that is fitted to the measured shifts of 16 sites. In our tests that line put InSb itself at +0.47 mm/s, and not at zero. How well it ranks similar crystals hasn't been tested.", "Spin–orbit coupling is left out, which can move the gradients at and beside Hf and Sb. In our tests it moved some heavy elements' by next to nothing, and Bi's in Bi₂Se₃ by over half."], "values": {"sites": {"Sb": {"isomer_shift_mm_per_s": 2.09, "quadrupole_coupling_mm_per_s": 0.28, "Vzz_1e21_V_per_m2": -0.65, "asymmetry": 0, "Vzz_axis": "along b (towards a neighbouring Sc)"}}}, "structure": {"cell": {"a": 4.237, "b": 20.394, "c": 4.251}, "sites": [["Sc", "4c", 0, 0.191, 0.25], ["Hf", "4c", 0, 0.5538, 0.25], ["Hf", "4c", 0, 0.9444, 0.25], ["Sb", "4c", 0, 0.3339, 0.25]], "relaxed_in": "r²SCAN", "starting_structure": "a calculated one from the Alexandria database"}, "ground_state": {"method": "r²SCAN", "program": "dft", "energy_above_hull_meV_per_atom": 0, "magnetic_order": "none"}, "notes_on_the_results": {"notes": ["By Löwdin's projections, Sb's valence shell holds 1.53 s and 4.01 p electrons, of which the p orbital along the axis of Vzz holds 1.33 electrons, and the two across it 1.34 each on average. These counts move charge from anions to cations, so they compare only between sites with like neighbours, and to about 0.03 electron. In our tests an imbalance of under 0.2 electron followed the gradient poorly. In a few test crystals an s electron was worth about −19 mm/s of shift, and a p electron +1."]}, "run_times": {"this_property": ["r²SCAN single point with electric field gradients, 2 runs (8 atoms): 24 s (1,200 k-points) and 30 s (2,080 k-points) on 16 vCPUs (AMD EPYC).", "r²SCAN single point (8 atoms, 480 k-points): 35 s on 4 vCPUs (AMD EPYC).", "Together these used 17 vCPU-minutes."]}}